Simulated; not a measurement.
{"formula": "EuSe", "space_group": "Pm-3m", "property": "magnetic ground state among collinear orders", "method": {"name": "r²SCAN+rVV10", "program": "dft", "known_error": "On compounds whose moments are Eu's in our tests, it told rightly whether a magnet has a net moment or is an antiferromagnet in 40 of 65, gave a net moment to 25 of the 51 antiferromagnets, and gave moments to all 6 that have no magnetic order. Its competing phases and elements may have used any of our builds. Put on one zero, their energies agreed within 0.13 meV per atom in nine of ten, but about one magnetic run in fifty ended in another state."}, "notes": ["The moments are spins alone, and a site's is that within a sphere whose radius is about 0.4 of its atom's shortest bond.", "The polarisation is averaged over about 0.1 eV.", "r²SCAN can make the volume of a compound of divalent Eu 5% too small."], "caution": "Some of these results are doubtful; see the notes after them.", "values": {"magnetic_order": "ferromagnetic", "kind_of_order_is_decided_in_this_method": true, "net_moment_μB_per_formula_unit": 7.0, "magnetisation_T": 1.6, "site_moments_μB": {"Eu": 6.91, "Se": -0.08}, "spin_polarisation_at_fermi_level_percent": 100, "whole_band_gap_of_the_insulating_spin_eV": 1.82, "list_of_orders": [{"order": "parallel spins", "energy_meV_per_magnetic_atom": 0}, {"order": "spins opposed in 1/6 of the Eu–Eu pairs at 3.71 Å and half at 6.42 Å", "energy_meV_per_magnetic_atom": 14.8}, {"order": "spins opposed in 1/3 of the Eu–Eu pairs at 3.71 Å and all at 6.42 Å", "energy_meV_per_magnetic_atom": 22}, {"order": "spins opposed in 2/3 of the Eu–Eu pairs at 3.71 Å and none at 6.42 Å", "energy_meV_per_magnetic_atom": 33}]}, "measured": ["Measured on EuSe (NaCl type, Fm-3m): ordered moment 6.96 μB (for Eu, extrapolated to 0 K).", "Measured on EuSe (phase not stated): saturation magnetisation 1.32 T (4.2 K).", "Measured on EuSe (Fm-3m): saturation moment per atom 3.5 μB.", "Measured on EuSe (rock salt, Fm-3m): saturation moment per atom 3.5 μB (0 K, saturation magnetisation)."], "structure": {"cell": {"a": 3.707}, "sites": [["Eu", "1a", 0, 0, 0], ["Se", "1b", 0.5, 0.5, 0.5]], "relaxed_in": "r²SCAN+rVV10", "starting_structure": "a calculated one from the Open Quantum Materials Database"}, "ground_state": {"method": "r²SCAN+rVV10", "program": "dft", "energy_above_hull_meV_per_atom": 287}, "notes_on_the_results": {"notes": ["By their coarse meshes of k-points, the list's energies can be several meV off.", "The crystal lies 287 meV per atom above another structure of this formula, a measured one (COD 9008634) in space group Fm-3m.", "The pairs that Se bridges at over 140° are Eu–Se–Eu at 6.42 Å (180°).", "This is the lowest state found from five collinear starts. The list's distances and energies, per Eu, are from rougher runs with fewer k-points, on the structure relaxed from parallel spins. With the two compared states relaxed and with the full k-points, the best other state of short period (spins opposed in 1/3 of the pairs at 3.71 Å and all at 6.42 Å) lies 22 meV per Eu higher. An order that turns over less often, as with two layers up and two down, or unevenly, as with one spin in four, lies closer to parallel spins, at +14.3 meV per Eu with the full k-points, but isn't counted as the best other state. The list leaves out further states, from +42 up.", "It is a half-metal, with its gap in the minority spin. r²SCAN puts europium's filled 4f states too high, which often closes a gap, and then makes its magnetic order and spin polarisation unreliable. In that functional the crystal's electrons nearly fill whole bands, so the real one may well be a semiconductor.", "r²SCAN+rVV10 can choose the wrong magnetic order in a metal."]}}